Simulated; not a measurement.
{"formula": "La3MnAlS7", "space_group": "P6_3", "property": "Bader charges", "method": {"name": "r²SCAN, with Bader's analysis of the density", "program": "our DFT code", "known_error": "In our tests on over 100 crystals, our DFT code's and VASP's mean charges of an element differed by 0.01 e in the median, and by about 0.3 e at most, in perchlorates, where our DFT code's match a calculation with all the electrons."}, "notes": ["Sites are numbered by element in the order of the structure's list, and are given only where an element's atoms differ by 0.05 e or more.", "A Bader charge is not an oxidation state: in a salt it's usually smaller, and in an alloy it also counts how the atoms share the space.", "Our own script averages the atoms' charges, and gives any maximum of the density on a bond between two like atoms of a non-metal or metalloid to those atoms.", "The remaining notes are on the crystal's structure and ground state.", "r²SCAN can choose the wrong magnetic order, or give one to a crystal that really has none."], "caution": "The crystal's structure or ground state is in some doubt; see the notes after the results.", "values": {"mean_charges_e": {"La": 1.96, "Mn": 1.21, "Al": 2.35, "S": -1.35}, "charges_of_unlike_sites_e": {"S1": -1.42, "S2": -1.28, "S3": -1.39}, "mean_basin_volumes_Å3": {"La": 20.9, "Mn": 10.9, "Al": 4.9, "S": 28.3}}, "structure": {"cell": {"a": 10.261, "c": 6.063}, "sites": [["La", "6c", 0.1379, 0.3749, 0], ["Mn", "2a", 0, 0, 0.2812], ["Al", "2b", "1/3", "2/3", 0.4196], ["S", "2b", "1/3", "2/3", 0.785], ["S", "6c", 0.087, 0.2332, 0.5392], ["S", "6c", 0.1033, 0.5843, 0.2739]], "relaxed_in": "r²SCAN", "starting_structure": "a calculated one from the Materials Project"}, "ground_state": {"method": "r²SCAN", "program": "our DFT code", "energy_above_hull_meV_per_atom": 0, "magnetic_order": "antiferromagnetic"}, "notes_on_the_results": {"notes": ["The remaining notes are on the crystal's structure and ground state.", "Without a U, the gap in r²SCAN of a compound with moments on an open d shell can be several times too narrow."]}, "run_times": {"this_property": ["Our DFT code, r²SCAN single point with Bader charges (24 atoms, 72 k-points, spin-polarised): 43 s on 16 vCPUs (AMD EPYC)."]}}